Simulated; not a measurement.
{"material": "amorphous SiO₂/largely crystalline HfO₂ with an oxide layer of 50% Sc and 50% Y", "family": "dipole layers between amorphous silica and largely crystalline hafnia", "design": {"dopant": "Y", "codopant": "Sc", "share": 50}, "added_cations_1e14_per_cm2": {"Sc": 3.63, "Y": 3.63}, "method": "Learned potentials made this structure. NEP89 quenched the two films, and PET-MAD relaxed them, and then, with every mass set to 25 u, melted the middle of the stack at 5000 K, held it at 3200 K for 4.5 ps, cooled it to 1400 K in 9 ps and then to 100 K, and relaxed it. r²SCAN at 500 eV (PAW, Γ point, dipole correction) then relaxed it for up to 12 steps, towards 0.12 eV/Å. Atoms tagged 0 stayed where the potentials put them, and those tagged 2 moved as one body. The undoped stacks' and crystalline oxides' values were calculated beforehand in the DFT code, with the same PAW files. A threshold shift is the vacuum step of a blank, which is the same stack with a layer of HfO₂, less this stack's.", "check_against_measurements": "This method missed its check: for six elements, differences between mean shifts were 0.32 V off, where 0.25 was allowed and predicting no change gives 0.44. That supports a large change's direction, and not its size. The other quantities are unchecked. Measured with Sc alone, in other stacks: −0.05 V for a whole film of its oxide, with fixed charge taken out (Adachi et al., ECS Transactions 11(4), 157, 2007). Measured with Y alone, in other stacks: −0.14 V for 0.1 nm of its oxide, and −0.22 V for 0.7 nm (Zheng et al., IEEE Transactions on Electron Devices, 2022).", "limits": "There is no silicon channel, gate metal or fixed charge, and the layer was put at the interface by hand. The potentials have no explicit long-range electrostatics. PET-MAD's energies favour large dipoles more than r²SCAN's do, so it probably exaggerates differences between layers. The slab's free faces can set its gap. The melt's height is fixed by an assumed volume for each oxide, which the added thickness mostly repeats.", "note": "This is one small glass. Its step scatters from glass to glass by 0.6 to 1.2 V, depending on the layer, so only the mean of many is a prediction. A state's shares are as the DFT code divides it among the atoms, and another division would give other shares.", "zero_of_the_shifts": "The blank only adds HfO₂ to HfO₂, which should shift nothing, yet its vacuum step lies 0.26 ± 0.05 V from that of the stack with no layer, for an unknown cause. So the zero of these shifts is unsure by about that much, and those from the blank were mostly more negative than the measured ones.", "threshold_shift_of_all_cells_V": {"mean": -0.287, "standard_error": 0.081, "cells": 128, "mean_from_the_stack_with_no_layer": -0.023}, "r2SCAN": {"vacuum_step_hafnia_less_silica_eV": -0.701, "slab_gap_eV": 4.302, "highest_filled_state_shares": {"O": 0.95, "Si": 0.0, "Hf": 0.05, "Sc": 0.0, "Y": 0.0}, "lowest_empty_state_shares": {"O": 0.55, "Si": 0.03, "Hf": 0.29, "Sc": 0.05, "Y": 0.07}, "threshold_shift_V": -1.298, "largest_force_left_eV_per_angstrom": 0.505, "dopants": {"Sc": {"effective_coordination_number": 5.0, "oxygen_bond_angstrom": 2.092, "share_of_its_oxygens_on_Si": 0.19, "share_of_its_oxygens_on_Hf": 0.67}, "Y": {"effective_coordination_number": 4.79, "oxygen_bond_angstrom": 2.241, "share_of_its_oxygens_on_Si": 0.28, "share_of_its_oxygens_on_Hf": 0.61}}, "Si_O_Si_bridges": 45, "oxygens_on_one_Si": 6, "O_O_bonds": 0}, "HSE06_on_that_structure": {"vacuum_step_hafnia_less_silica_eV": -0.77, "slab_gap_eV": 5.313}, "structure_from_the_learned_potentials": {"cell_angstrom": [10.5, 10.5, 29.0], "elements": "O O O O Si O O Si O O O Si O O Si O O Si O O O O O O O O O O Si O Si O Si O O Si O Si O O O O Si O Si O O Si O O Si Si Si O O Si O O O O O Si Si O Si Si O Si Si Si O O O O O O O O O O O Hf Hf O Hf Hf O O O O O O O O O O O O O Hf O Hf O Hf O O O Hf O O O O Hf O O O O O Hf O Hf O Hf Hf Hf Hf Hf Hf Hf Hf O O O Hf Hf O O Hf O O O Hf O Hf Sc O O Y O O O Y Sc O O Sc Y O O Y O Sc O O", "tags": "10111101010011110011001101001001100010001001010101010111000000010100100111211111222121211122212122222212121112221111221211211111212212222222111211111111111111111111", "positions_angstrom": [[1.279, 2.093, 9.754], [8.316, 8.392, 5.464], [5.766, 3.293, 11.163], [2.222, 0.86, 11.861], [1.764, 2.348, 11.281], [9.094, 4.446, 12.942], [6.318, 6.711, 5.285], [4.333, 3.438, 10.347], [1.421, 1.264, 5.539], [4.235, 1.96, 9.611], [6.534, 1.057, 5.964], [5.37, 5.598, 5.977], [6.173, 8.764, 12.891], [3.467, 7.423, 9.269], [1.45, 9.935, 11.433], [0.442, 2.858, 12.086], [9.181, 1.003, 5.605], [1.27, 0.757, 8.836], [1.035, 10.028, 9.858], [8.262, 2.306, 11.728], [0.269, 9.429, 5.74], [5.67, 9.144, 5.772], [9.29, 7.694, 12.246], [6.388, 2.371, 15.533], [2.613, 5.385, 7.58], [7.041, 6.715, 11.503], [7.86, 4.992, 8.141], [8.038, 2.604, 7.322], [5.888, 7.179, 12.56], [3.978, 0.631, 5.74], [2.709, 4.539, 6.196], [9.16, 6.311, 9.934], [3.794, 8.278, 10.641], [3.137, 3.019, 6.493], [5.168, 0.045, 8.037], [8.206, 8.943, 8.364], [4.487, 9.737, 10.328], [0.126, 0.5, 6.123], [1.202, 4.577, 5.604], [2.591, 0.856, 7.909], [3.006, 3.39, 11.328], [9.595, 8.329, 7.786], [6.825, 8.054, 6.047], [4.553, 7.259, 11.624], [2.78, 1.459, 6.408], [4.26, 4.805, 9.454], [8.992, 4.563, 5.802], [8.429, 7.36, 10.926], [10.44, 6.802, 5.811], [6.549, 0.999, 10.062], [10.389, 5.257, 6.284], [6.471, 10.231, 13.472], [3.793, 6.082, 8.421], [0.424, 9.842, 12.652], [9.477, 3.841, 10.14], [6.728, 1.968, 11.359], [3.939, 5.173, 5.308], [8.042, 10.459, 7.799], [7.034, 8.044, 7.676], [0.086, 0.824, 7.735], [4.993, 6.322, 7.378], [9.786, 8.22, 6.17], [7.77, 4.099, 6.792], [8.152, 8.706, 9.972], [9.235, 4.966, 9.011], [5.073, 0.551, 9.537], [6.305, 4.276, 6.133], [5.329, 0.082, 6.414], [9.442, 3.433, 11.721], [7.97, 1.132, 6.687], [10.423, 5.112, 7.919], [5.35, 0.009, 14.624], [1.003, 8.503, 14.933], [9.718, 3.691, 19.802], [5.709, 7.083, 23.66], [3.438, 10.464, 16.328], [2.035, 8.402, 18.38], [0.782, 4.922, 15.104], [6.896, 3.348, 18.924], [10.344, 7.047, 20.072], [8.472, 1.832, 21.898], [1.752, 8.829, 23.287], [4.338, 0.08, 22.188], [2.734, 2.007, 14.717], [9.586, 3.582, 22.187], [5.95, 5.252, 19.635], [5.75, 5.327, 21.704], [9.778, 0.076, 20.047], [9.986, 5.452, 17.771], [9.366, 8.649, 18.175], [8.151, 7.078, 23.713], [2.9, 0.08, 23.711], [3.223, 5.33, 21.899], [9.256, 1.782, 18.036], [0.459, 7.082, 23.659], [4.534, 3.624, 19.993], [5.709, 3.579, 23.662], [0.502, 8.828, 21.702], [2.9, 3.579, 23.715], [1.751, 5.329, 23.287], [8.151, 0.079, 23.711], [7.004, 8.829, 23.288], [7.685, 5.881, 18.894], [1.752, 1.828, 23.287], [6.206, 1.033, 12.558], [0.5, 5.33, 21.701], [1.568, 0.265, 19.237], [0.446, 8.896, 19.549], [2.184, 5.609, 18.238], [3.223, 1.831, 21.898], [8.474, 8.829, 21.898], [8.471, 5.331, 21.897], [8.352, 6.936, 17.278], [7.39, 10.284, 16.766], [4.855, 5.332, 17.969], [3.916, 3.84, 16.233], [8.15, 3.581, 23.714], [5.75, 1.822, 21.705], [4.492, 1.891, 15.783], [0.499, 1.821, 21.703], [3.325, 10.315, 18.356], [1.548, 2.634, 17.572], [7.002, 1.828, 23.289], [3.275, 3.796, 18.223], [5.64, 1.787, 19.624], [0.597, 5.241, 19.53], [0.542, 1.989, 19.386], [9.293, 5.006, 14.852], [4.337, 3.581, 22.191], [8.563, 3.869, 17.894], [2.9, 7.079, 23.712], [5.751, 8.828, 21.704], [1.81, 3.544, 19.824], [9.588, 0.081, 22.186], [7.003, 5.33, 23.289], [3.223, 8.83, 21.898], [0.46, 3.582, 23.657], [4.338, 7.082, 22.188], [5.71, 0.081, 23.66], [0.459, 0.08, 23.659], [9.397, 3.286, 15.937], [8.377, 10.486, 18.454], [0.157, 1.049, 15.186], [9.588, 7.08, 22.186], [1.07, 2.82, 15.626], [3.773, 7.051, 16.168], [5.716, 6.337, 13.931], [5.325, 8.976, 16.156], [4.622, 6.779, 20.084], [9.346, 6.995, 15.41], [4.684, 8.897, 18.189], [8.319, 1.327, 15.456], [3.746, 7.128, 18.36], [8.04, 10.154, 13.974], [2.457, 8.674, 11.487], [9.71, 8.683, 13.83], [1.853, 0.008, 14.465], [7.728, 5.057, 16.347], [6.958, 0.368, 19.628], [1.47, 6.784, 16.094], [4.263, 0.352, 20.067], [5.323, 5.674, 15.866], [6.553, 7.292, 16.614], [4.345, 1.812, 17.928]]}, "structure_after_r2SCAN": {"cell_angstrom": [10.5, 10.5, 29.0], "elements": "O O O O Si O O Si O O O Si O O Si O O Si O O O O O O O O O O Si O Si O Si O O Si O Si O O O O Si O Si O O Si O O Si Si Si O O Si O O O O O Si Si O Si Si O Si Si Si O O O O O O O O O O O Hf Hf O Hf Hf O O O O O O O O O O O O O Hf O Hf O Hf O O O Hf O O O O Hf O O O O O Hf O Hf O Hf Hf Hf Hf Hf Hf Hf Hf O O O Hf Hf O O Hf O O O Hf O Hf Sc O O Y O O O Y Sc O O Sc Y O O Y O Sc O O", "tags": "10111101010011110011001101001001100010001001010101010111000000010100100111211111222121211122212122222212121112221111221211211111212212222222111211111111111111111111", "positions_angstrom": [[1.256, 2.107, 9.726], [8.316, 8.392, 5.464], [5.774, 3.359, 11.14], [2.28, 0.912, 11.782], [1.768, 2.392, 11.237], [9.053, 4.546, 12.771], [6.318, 6.711, 5.285], [4.335, 3.476, 10.337], [1.421, 1.264, 5.539], [4.243, 1.996, 9.608], [6.534, 1.057, 5.964], [5.37, 5.598, 5.977], [5.908, 8.845, 13.222], [3.482, 7.454, 9.239], [1.505, 9.973, 11.372], [0.434, 2.907, 12.024], [9.181, 1.003, 5.605], [1.27, 0.757, 8.836], [1.093, 10.001, 9.805], [8.223, 2.325, 11.836], [0.269, 9.429, 5.74], [5.67, 9.144, 5.772], [9.519, 7.688, 12.189], [6.276, 3.151, 14.991], [2.613, 5.385, 7.58], [7.143, 6.987, 11.594], [7.86, 4.992, 8.141], [8.038, 2.604, 7.322], [5.901, 7.293, 12.56], [3.978, 0.631, 5.74], [2.709, 4.539, 6.196], [9.157, 6.282, 9.962], [3.842, 8.337, 10.583], [3.137, 3.019, 6.493], [5.168, 0.045, 8.037], [8.206, 8.943, 8.364], [4.569, 9.786, 10.315], [0.126, 0.5, 6.123], [1.202, 4.577, 5.604], [2.591, 0.856, 7.909], [2.991, 3.449, 11.284], [9.595, 8.329, 7.786], [6.825, 8.054, 6.047], [4.646, 7.339, 11.539], [2.78, 1.459, 6.408], [4.272, 4.836, 9.449], [8.992, 4.563, 5.802], [8.565, 7.43, 10.937], [10.44, 6.802, 5.811], [6.615, 1.15, 9.911], [10.389, 5.257, 6.284], [6.511, 10.368, 13.397], [3.793, 6.082, 8.421], [0.408, 9.997, 12.498], [9.401, 3.762, 10.068], [6.718, 2.023, 11.278], [3.939, 5.173, 5.308], [8.042, 10.459, 7.799], [7.034, 8.044, 7.676], [0.086, 0.824, 7.735], [4.993, 6.322, 7.378], [9.786, 8.22, 6.17], [7.77, 4.099, 6.792], [8.24, 8.748, 9.97], [9.235, 4.966, 9.011], [5.12, 0.612, 9.51], [6.305, 4.276, 6.133], [5.329, 0.082, 6.414], [9.429, 3.452, 11.658], [7.97, 1.132, 6.687], [10.423, 5.112, 7.919], [5.685, 0.44, 14.656], [0.967, 8.861, 14.831], [9.829, 4.12, 19.533], [5.832, 7.442, 23.295], [3.387, 10.726, 15.905], [2.122, 8.7, 18.093], [0.762, 5.262, 14.766], [6.986, 3.696, 18.564], [10.397, 7.412, 19.713], [8.594, 2.19, 21.532], [1.874, 9.187, 22.921], [4.461, 0.438, 21.822], [2.77, 2.343, 14.389], [9.708, 3.94, 21.822], [6.042, 5.581, 19.294], [5.872, 5.685, 21.339], [9.9, 0.444, 19.693], [10.095, 5.837, 17.42], [9.429, 9.038, 17.794], [8.274, 7.436, 23.347], [3.022, 0.438, 23.345], [3.345, 5.688, 21.533], [9.511, 2.283, 17.868], [0.581, 7.44, 23.293], [4.634, 3.942, 19.64], [5.832, 3.938, 23.296], [0.624, 9.186, 21.336], [3.022, 3.938, 23.349], [1.874, 5.688, 22.921], [8.273, 0.437, 23.345], [7.126, 9.187, 22.922], [7.783, 6.233, 18.606], [1.874, 2.186, 22.921], [6.069, 0.973, 12.303], [0.622, 5.688, 21.335], [1.662, 0.599, 18.787], [0.517, 9.256, 19.188], [2.276, 5.925, 17.921], [3.345, 2.189, 21.532], [8.596, 9.187, 21.532], [8.594, 5.689, 21.531], [8.321, 7.346, 16.995], [7.928, 11.106, 16.202], [4.954, 5.621, 17.624], [3.927, 4.142, 15.921], [8.273, 3.939, 23.348], [5.872, 2.18, 21.339], [4.542, 2.221, 15.403], [0.622, 2.179, 21.337], [3.44, 10.616, 17.952], [1.669, 2.989, 17.228], [7.125, 2.186, 22.923], [3.337, 4.116, 17.918], [5.746, 2.096, 19.24], [0.69, 5.619, 19.211], [0.677, 2.327, 19.092], [9.283, 5.358, 14.59], [4.459, 3.939, 21.825], [8.701, 4.236, 17.651], [3.022, 7.438, 23.346], [5.873, 9.186, 21.338], [1.922, 3.911, 19.504], [9.711, 0.439, 21.82], [7.125, 5.688, 22.923], [3.345, 9.188, 21.532], [0.582, 3.94, 23.291], [4.46, 7.44, 21.822], [5.832, 0.439, 23.294], [0.581, 0.438, 23.293], [9.394, 3.664, 15.678], [8.598, 10.957, 17.984], [0.109, 1.55, 14.769], [9.71, 7.439, 21.82], [1.115, 3.226, 15.305], [3.638, 7.22, 15.839], [5.745, 6.296, 13.787], [4.98, 8.936, 15.538], [4.735, 7.124, 19.712], [9.319, 7.324, 15.141], [4.731, 9.169, 17.659], [8.291, 1.916, 14.718], [3.818, 7.416, 17.999], [8.111, 10.301, 13.557], [2.531, 8.736, 11.469], [9.711, 8.894, 13.728], [1.757, 0.354, 14.287], [7.725, 5.419, 16.091], [7.047, 0.7, 19.035], [1.44, 7.056, 15.9], [4.369, 0.666, 19.68], [5.573, 5.453, 15.618], [6.583, 7.718, 16.282], [4.469, 2.09, 17.526]]}, "run_times": ["melt and quench of 2 cells with the learned potential PET-MAD, 64 runs (164 atoms): 2,066 to 5,312 s each on 4 vCPUs (AMD EPYC, Intel Xeon).", "r²SCAN relaxation, 128 runs (164 atoms): 88 to 698 s each on 16 vCPUs (AMD EPYC, Intel Xeon).", "HSE06 single point, 4 runs (164 atoms): 453 to 908 s each on 16 vCPUs (AMD EPYC, Intel Xeon)."]}